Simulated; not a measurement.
{"series": "A free film of monoclinic (P2₁/c) HfO2 with (111) faces, at its crystal's own lattice, bare", "what_changes": "the thickness", "about": "These values are gathered from the members' own records, and the series may have further members that aren't given here. A pair of members is compared in the methods that have both. The methods disagree on it if two put it in opposite orders, each by more than any stated margin, and it's otherwise too close to tell if one is within that margin. Signs are counted likewise. A percentage is null where the mean size is within the margin. Agreement between methods doesn't show that they're right.", "quantities": [{"quantity": "the mean surface energy of its two faces, in J/m²", "methods_and_checks": ["Single points, in VASP unless another code is named, on r²SCAN+rVV10 structures that the learned potential PET-MAD searched, at 0 K with static nuclei. One-shot HSE06 is HSE06's energy and levels on r²SCAN+rVV10's orbitals, without self-consistency. r²SCAN+rVV10's bare surface energies, as means over Wulff shapes, against 17 measured on oxides, nearly all by calorimetry on powders: 28% off on average (our mark is 25%), and 7 are too large in size; the changes between them are 79% off (mark 50%), and 37 of 49 go the right way. This missed our marks. The measurements disagree too: monoclinic ZrO2 has 3.45 J/m² by its heat of solution (Radha et al., 2009), and 1.93 by that of adsorbing water (Drazin and Castro, 2015). r²SCAN+rVV10's shifts of the outer atoms, against 18 from diffraction on TiO2, Al2O3, MgO and ZnO: 64% off on average (our mark is 40%), and 12 are too large in size; 16 of 18 have the right sign. This missed our marks. A search with twice the effort, from another seed, found a lower form, by over 0.02 J/m², in 0 of 40 bare films that keep their phase. The largest gain was 0.00 J/m², or 0% of their mean surface energy. The records give the forms so found, but a film with no such start may have missed as much."], "members": [{"member": "2 layers", "r²SCAN+rVV10": 1.682, "r²SCAN": 1.456, "PBEsol": 1.371, "LDA": 1.615, "one-shot HSE06": 1.324, "HSE06": 1.32}, {"member": "3 layers", "r²SCAN+rVV10": 1.705, "r²SCAN": 1.468, "PBEsol": 1.383, "LDA": 1.626, "one-shot HSE06": 1.334, "HSE06": 1.33}, {"member": "4 layers", "r²SCAN+rVV10": 1.731, "r²SCAN": 1.49, "PBEsol": 1.405, "LDA": 1.65, "one-shot HSE06": 1.355, "HSE06": 1.351}, {"member": "5 layers", "r²SCAN+rVV10": 1.73, "r²SCAN": 1.487, "PBEsol": 1.401, "LDA": 1.644, "one-shot HSE06": 1.351}, {"member": "6 layers", "r²SCAN+rVV10": 1.732, "r²SCAN": 1.488, "PBEsol": 1.402, "LDA": 1.646, "one-shot HSE06": 1.353}, {"member": "8 layers", "r²SCAN+rVV10": 1.731, "r²SCAN": 1.486, "PBEsol": 1.401, "LDA": 1.645, "one-shot HSE06": 1.351}, {"member": "10 layers", "r²SCAN+rVV10": 1.73, "r²SCAN": 1.485, "PBEsol": 1.4, "LDA": 1.643, "one-shot HSE06": 1.35}], "agreement": {"margin": 0.02, "all methods": {"on_each_member's_sign": {"agree": 7, "disagree": 0}, "on_each_pair's_order": {"agree": 6, "disagree": 0, "too_close_to_tell": 15}}, "r²SCAN against r²SCAN+rVV10": {"on_each_member's_sign": {"agree": 7, "disagree": 0}, "on_each_pair's_order": {"agree": 6, "disagree": 0, "too_close_to_tell": 15}, "mean_difference": -0.24, "mean_absolute_difference_as_percent_of_the_mean_size": 14.0, "mean_absolute_difference_in_changes_between_members_as_percent_of_their_mean_size": null}, "PBEsol against r²SCAN+rVV10": {"on_each_member's_sign": {"agree": 7, "disagree": 0}, "on_each_pair's_order": {"agree": 6, "disagree": 0, "too_close_to_tell": 15}, "mean_difference": -0.325, "mean_absolute_difference_as_percent_of_the_mean_size": 18.9, "mean_absolute_difference_in_changes_between_members_as_percent_of_their_mean_size": null}, "LDA against r²SCAN+rVV10": {"on_each_member's_sign": {"agree": 7, "disagree": 0}, "on_each_pair's_order": {"agree": 6, "disagree": 0, "too_close_to_tell": 15}, "mean_difference": -0.0817, "mean_absolute_difference_as_percent_of_the_mean_size": 4.8, "mean_absolute_difference_in_changes_between_members_as_percent_of_their_mean_size": null}, "one-shot HSE06 against r²SCAN+rVV10": {"on_each_member's_sign": {"agree": 7, "disagree": 0}, "on_each_pair's_order": {"agree": 6, "disagree": 0, "too_close_to_tell": 15}, "mean_difference": -0.375, "mean_absolute_difference_as_percent_of_the_mean_size": 21.8, "mean_absolute_difference_in_changes_between_members_as_percent_of_their_mean_size": null}, "HSE06 against r²SCAN+rVV10": {"on_each_member's_sign": {"agree": 3, "disagree": 0}, "on_each_pair's_order": {"agree": 2, "disagree": 0, "too_close_to_tell": 1}, "mean_difference": -0.372, "mean_absolute_difference_as_percent_of_the_mean_size": 21.8, "mean_absolute_difference_in_changes_between_members_as_percent_of_their_mean_size": 36.7}}}, {"quantity": "the film's energy over the compound's usual crystal, in meV per cation", "methods_and_checks": ["Single points, in VASP unless another code is named, on r²SCAN+rVV10 structures that the learned potential PET-MAD searched, at 0 K with static nuclei. One-shot HSE06 is HSE06's energy and levels on r²SCAN+rVV10's orbitals, without self-consistency. r²SCAN+rVV10's bare surface energies, as means over Wulff shapes, against 17 measured on oxides, nearly all by calorimetry on powders: 28% off on average (our mark is 25%), and 7 are too large in size; the changes between them are 79% off (mark 50%), and 37 of 49 go the right way. This missed our marks. The measurements disagree too: monoclinic ZrO2 has 3.45 J/m² by its heat of solution (Radha et al., 2009), and 1.93 by that of adsorbing water (Drazin and Castro, 2015). r²SCAN+rVV10's shifts of the outer atoms, against 18 from diffraction on TiO2, Al2O3, MgO and ZnO: 64% off on average (our mark is 40%), and 12 are too large in size; 16 of 18 have the right sign. This missed our marks. A search with twice the effort, from another seed, found a lower form, by over 0.02 J/m², in 0 of 40 bare films that keep their phase. The largest gain was 0.00 J/m², or 0% of their mean surface energy. The records give the forms so found, but a film with no such start may have missed as much."], "members": [{"member": "2 layers", "r²SCAN+rVV10": 1275.4, "r²SCAN": 1104.1, "PBEsol": 1039.5, "LDA": 1224.9, "one-shot HSE06": 1004.1, "HSE06": 1001.1}, {"member": "3 layers", "r²SCAN+rVV10": 861.9, "r²SCAN": 742.3, "PBEsol": 699.3, "LDA": 822.1, "one-shot HSE06": 674.3, "HSE06": 672.4}, {"member": "4 layers", "r²SCAN+rVV10": 656.4, "r²SCAN": 564.9, "PBEsol": 532.8, "LDA": 625.5, "one-shot HSE06": 513.7, "HSE06": 512.2}, {"member": "5 layers", "r²SCAN+rVV10": 524.6, "r²SCAN": 451.0, "PBEsol": 425.0, "LDA": 498.6, "one-shot HSE06": 409.7}, {"member": "6 layers", "r²SCAN+rVV10": 437.7, "r²SCAN": 376.1, "PBEsol": 354.4, "LDA": 415.9, "one-shot HSE06": 341.9}, {"member": "8 layers", "r²SCAN+rVV10": 328.0, "r²SCAN": 281.7, "PBEsol": 265.6, "LDA": 311.8, "one-shot HSE06": 256.0}, {"member": "10 layers", "r²SCAN+rVV10": 262.3, "r²SCAN": 225.2, "PBEsol": 212.3, "LDA": 249.1, "one-shot HSE06": 204.7}], "agreement": {"margin": 3.0, "all methods": {"on_each_member's_sign": {"agree": 7, "disagree": 0}, "on_each_pair's_order": {"agree": 21, "disagree": 0}}, "r²SCAN against r²SCAN+rVV10": {"on_each_member's_sign": {"agree": 7, "disagree": 0}, "on_each_pair's_order": {"agree": 21, "disagree": 0}, "mean_difference": -85.9, "mean_absolute_difference_as_percent_of_the_mean_size": 13.8, "mean_absolute_difference_in_changes_between_members_as_percent_of_their_mean_size": 13.4}, "PBEsol against r²SCAN+rVV10": {"on_each_member's_sign": {"agree": 7, "disagree": 0}, "on_each_pair's_order": {"agree": 21, "disagree": 0}, "mean_difference": -117.0, "mean_absolute_difference_as_percent_of_the_mean_size": 18.8, "mean_absolute_difference_in_changes_between_members_as_percent_of_their_mean_size": 18.5}, "LDA against r²SCAN+rVV10": {"on_each_member's_sign": {"agree": 7, "disagree": 0}, "on_each_pair's_order": {"agree": 21, "disagree": 0}, "mean_difference": -28.3, "mean_absolute_difference_as_percent_of_the_mean_size": 4.6, "mean_absolute_difference_in_changes_between_members_as_percent_of_their_mean_size": 3.9}, "one-shot HSE06 against r²SCAN+rVV10": {"on_each_member's_sign": {"agree": 7, "disagree": 0}, "on_each_pair's_order": {"agree": 21, "disagree": 0}, "mean_difference": -135.0, "mean_absolute_difference_as_percent_of_the_mean_size": 21.7, "mean_absolute_difference_in_changes_between_members_as_percent_of_their_mean_size": 21.2}, "HSE06 against r²SCAN+rVV10": {"on_each_member's_sign": {"agree": 3, "disagree": 0}, "on_each_pair's_order": {"agree": 3, "disagree": 0}, "mean_difference": -203.0, "mean_absolute_difference_as_percent_of_the_mean_size": 21.8, "mean_absolute_difference_in_changes_between_members_as_percent_of_their_mean_size": 21.0}}}, {"quantity": "the film's gap, in eV", "methods_and_checks": ["Single points, in VASP unless another code is named, on r²SCAN+rVV10 structures that the learned potential PET-MAD searched, at 0 K with static nuclei. One-shot HSE06 is HSE06's energy and levels on r²SCAN+rVV10's orbitals, without self-consistency. The crystals' ionisation energies in HSE06, one-shot or self-consistent, against 9 from photoemission on oxides and GaN: 7% off on average (our mark is 10%), and 3 are too large in size; the changes between them are 71% off (mark 50%), and 24 of 27 go the right way. This missed our marks. A search with twice the effort, from another seed, found a lower form, by over 0.02 J/m², in 0 of 40 bare films that keep their phase. The largest gain was 0.00 J/m², or 0% of their mean surface energy. The records give the forms so found, but a film with no such start may have missed as much. One-shot gaps are wider than self-consistent ones by 10% in TiO2, 32% in CeO2, and within 5% of them in our other compounds that had both."], "members": [{"member": "2 layers", "r²SCAN+rVV10": 4.69, "one-shot HSE06": 5.82, "HSE06": 5.69}, {"member": "3 layers", "r²SCAN+rVV10": 4.55, "one-shot HSE06": 5.76, "HSE06": 5.64}, {"member": "4 layers", "r²SCAN+rVV10": 4.62, "one-shot HSE06": 5.82, "HSE06": 5.7}, {"member": "5 layers", "r²SCAN+rVV10": 4.54, "one-shot HSE06": 5.76}, {"member": "6 layers", "r²SCAN+rVV10": 4.48, "one-shot HSE06": 5.69}, {"member": "8 layers", "r²SCAN+rVV10": 4.42, "one-shot HSE06": 5.63}, {"member": "10 layers", "r²SCAN+rVV10": 4.39, "one-shot HSE06": 5.6}], "agreement": {"margin": 0.05, "all methods": {"on_each_member's_sign": {"agree": 7, "disagree": 0}, "on_each_pair's_order": {"agree": 17, "disagree": 0, "too_close_to_tell": 4}}, "one-shot HSE06 against r²SCAN+rVV10": {"on_each_member's_sign": {"agree": 7, "disagree": 0}, "on_each_pair's_order": {"agree": 18, "disagree": 0, "too_close_to_tell": 3}, "mean_difference": 1.2, "mean_absolute_difference_as_percent_of_the_mean_size": 26.5, "mean_absolute_difference_in_changes_between_members_as_percent_of_their_mean_size": 21.2}, "HSE06 against r²SCAN+rVV10": {"on_each_member's_sign": {"agree": 3, "disagree": 0}, "on_each_pair's_order": {"agree": 1, "disagree": 0, "too_close_to_tell": 2}, "mean_difference": 1.06, "mean_absolute_difference_as_percent_of_the_mean_size": 22.9, "mean_absolute_difference_in_changes_between_members_as_percent_of_their_mean_size": 64.3}}}, {"quantity": "the crystal's ionisation energy through the film's faces, as their mean, in eV", "methods_and_checks": ["Single points, in VASP unless another code is named, on r²SCAN+rVV10 structures that the learned potential PET-MAD searched, at 0 K with static nuclei. One-shot HSE06 is HSE06's energy and levels on r²SCAN+rVV10's orbitals, without self-consistency. The crystals' ionisation energies in HSE06, one-shot or self-consistent, against 9 from photoemission on oxides and GaN: 7% off on average (our mark is 10%), and 3 are too large in size; the changes between them are 71% off (mark 50%), and 24 of 27 go the right way. This missed our marks. A search with twice the effort, from another seed, found a lower form, by over 0.02 J/m², in 0 of 40 bare films that keep their phase. The largest gain was 0.00 J/m², or 0% of their mean surface energy. The records give the forms so found, but a film with no such start may have missed as much. One-shot gaps are wider than self-consistent ones by 10% in TiO2, 32% in CeO2, and within 5% of them in our other compounds that had both."], "members": [{"member": "2 layers", "r²SCAN+rVV10": 7.34, "one-shot HSE06": 8.08, "HSE06": 8.05}, {"member": "3 layers", "r²SCAN+rVV10": 7.37, "one-shot HSE06": 8.11, "HSE06": 8.07}, {"member": "4 layers", "r²SCAN+rVV10": 7.38, "one-shot HSE06": 8.11, "HSE06": 8.07}, {"member": "5 layers", "r²SCAN+rVV10": 7.36, "one-shot HSE06": 8.1}, {"member": "6 layers", "r²SCAN+rVV10": 7.38, "one-shot HSE06": 8.12}, {"member": "8 layers", "r²SCAN+rVV10": 7.39, "one-shot HSE06": 8.13}, {"member": "10 layers", "r²SCAN+rVV10": 7.39, "one-shot HSE06": 8.13}], "agreement": {"margin": 0.05, "all methods": {"on_each_member's_sign": {"agree": 7, "disagree": 0}, "on_each_pair's_order": {"agree": 0, "disagree": 0, "too_close_to_tell": 21}}, "one-shot HSE06 against r²SCAN+rVV10": {"on_each_member's_sign": {"agree": 7, "disagree": 0}, "on_each_pair's_order": {"agree": 0, "disagree": 0, "too_close_to_tell": 21}, "mean_difference": 0.739, "mean_absolute_difference_as_percent_of_the_mean_size": 10.0, "mean_absolute_difference_in_changes_between_members_as_percent_of_their_mean_size": null}, "HSE06 against r²SCAN+rVV10": {"on_each_member's_sign": {"agree": 3, "disagree": 0}, "on_each_pair's_order": {"agree": 0, "disagree": 0, "too_close_to_tell": 3}, "mean_difference": 0.7, "mean_absolute_difference_as_percent_of_the_mean_size": 9.5, "mean_absolute_difference_in_changes_between_members_as_percent_of_their_mean_size": null}}}, {"quantity": "the mean surface stress, in N/m", "methods_and_checks": ["Single points, in VASP unless another code is named, on r²SCAN+rVV10 structures that the learned potential PET-MAD searched, at 0 K with static nuclei. One-shot HSE06 is HSE06's energy and levels on r²SCAN+rVV10's orbitals, without self-consistency. It hasn't been checked against measurements. A search with twice the effort, from another seed, found a lower form, by over 0.02 J/m², in 0 of 40 bare films that keep their phase. The largest gain was 0.00 J/m², or 0% of their mean surface energy. The records give the forms so found, but a film with no such start may have missed as much."], "members": [{"member": "2 layers", "r²SCAN+rVV10": 3.79}, {"member": "3 layers", "r²SCAN+rVV10": 3.53}, {"member": "4 layers", "r²SCAN+rVV10": 3.58}, {"member": "5 layers", "r²SCAN+rVV10": 3.48}, {"member": "6 layers", "r²SCAN+rVV10": 3.51}, {"member": "8 layers", "r²SCAN+rVV10": 3.51}, {"member": "10 layers", "r²SCAN+rVV10": 3.48}]}]}